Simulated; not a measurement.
{"formula": "Cu2Ga2Se3S", "space_group": "C2", "property": "point defect", "of": {"defect": "interstitial H"}, "method": {"name": "HSE06 supercell at one k-point, with the atoms held where r²SCAN left them after a search in PBEsol, and corrected for its size", "program": "VASP 6.6.1, with our DFT code for the band gap and the permittivities, and pydefect 0.10.1 for the correction", "known_error": "Hydrogen's levels were 0.09 eV from measured ones on average in eight semiconductors."}, "notes": ["Charges from +1 to −1 were calculated, in a supercell of 48 atoms whose images lie 10.3 Å apart. There, at one mean-value k-point, away from Γ, VASP relaxed twelve defect structures with PBEsol, and then, with r²SCAN, the best at each charge that the defect held. A relaxation stops, often at its first step in the second functional, once it is predicted to gain under 4 meV more in the first or 8 meV in the second, and that gain is counted. One that runs out of steps may have up to 50 meV left. The size correction (after Kumagai and Oba) uses a static permittivity of 11.0 to 11.8 by axis.", "Only its likeliest places were calculated, so a lower one may have been missed. Only the nearest neighbours are listed, so longer bonds may be left out.", "The remaining notes are on the crystal's structure and ground state.", "r²SCAN puts Cu's and Ag's filled d levels too high, so such a compound's gap is typically 0.6 to 1.1 eV too narrow, and can close."], "values": {"host_band_gap_eV": 1.54, "stable_charges": [1, -1], "transition_levels": [{"charges": "+1/-1", "above_valence_band_eV": 1.06, "below_conduction_band_eV": 0.48}]}, "structure": {"cell": {"a": 12.236, "b": 5.542, "c": 5.526, "beta": 116.53}, "sites": [["Cu", "4c", 0.1177, 0, 0.8518], ["Ga", "4c", 0.1232, 0.4804, 0.3787], ["Se", "2a", 0, 0.7396, 0], ["Se", "4c", 0.2502, 0.735, 0.7568], ["S", "2b", 0, 0.2409, 0.5]], "relaxed_in": "r²SCAN", "starting_structure": "a calculated one from the Open Quantum Materials Database"}, "ground_state": {"method": "r²SCAN", "program": "our DFT code", "energy_above_hull_meV_per_atom": 4, "magnetic_order": "none"}, "notes_on_the_results": {"notes": ["VASP then ran HSE06 on two of the defect's structures and on the perfect cell, with the atoms held. Those are the states that were stable in r²SCAN or might become so, and the hybrid hasn't tested any other charge. The valence-band top is the perfect cell's highest level, moved by r²SCAN's step from its k-point to the true top, and the gap of 1.5 eV is HSE06's by our DFT code.", "As the Fermi level rises through the gap, the defect's charge goes from +1 to −1. (+1/−1) lies 1.06 eV above the valence-band top and 0.48 eV below the conduction-band bottom. It takes more than one electron at once (negative U), and there the charge 0 lies 0.47 eV higher by a hydrogen-like estimate.", "Counting from the valence-band top, the study from r²SCAN's energies, in the same gap, has (+1/−1) at 1.02 eV.", "At a charge of +1, it has 1 S at 1.40 Å, and one Cu atom has moved 0.8 Å away from it. At a charge of −1, it has 2 Ga at 1.76 Å."]}, "run_times": {"this_property": ["Our DFT code, r²SCAN single point (8 atoms, 60 k-points): 14 s on 4 vCPUs (AMD EPYC).", "Our DFT code, HSE06 single point (8 atoms, 5×5×5 k-mesh): 1.7 min on 16 vCPUs (AMD EPYC).", "Our DFT code, r²SCAN single point with band energies (8 atoms, 135 k-points, bands at 4 k-points): 16 s on 4 vCPUs (AMD EPYC).", "Our DFT code, r²SCAN DFPT Γ-point phonons, permittivity and Born charges with their ground state (8 atoms, 245 k-points, further k-points of its own for the field's response): 2.4 min on 16 vCPUs (AMD EPYC).", "pydefect, finite-size charge corrections, 14 runs: 1 to 3 s each on 4 vCPUs (AMD EPYC), summing to 29 s.", "Its runs, timed or not, include those on the perfect crystal, and the semilocal search for the defect's structures."]}}